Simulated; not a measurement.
{"layers_of": "NO", "formula": "NO", "series": "Only the coverage changes.", "face": "Ir(211)", "about": "Part of a network of reactions for the thermal atomic layer deposition of Ir on itself. The slab was cut from the crystal at rev-vdW-DF2's lattice (a = 3.859 Å), and is 8.5 Å thick, with its lowest 50% of atoms held. It has (111) terraces three atoms wide, between (100) steps. In rev-vdW-DF2's tests of this slab with Cl, CO and an adatom, a finer k-mesh than the energies' moved an energy of adsorption by up to 0.008 eV (0.4%), a wider cell (where the site was the same) by 0.009 eV (0.5%), and more held layers by 0.02 eV (1.2%), where the percentages are of those energies' mean size.", "method": "Plane-wave PAW DFT in our DFT code. rev-vdW-DF2 made the structures and vibrations, from starts that learned potentials proposed, and r²SCAN+rVV10, optB88-vdW and RPBE are single points on those structures. optB88-vdW is close kin to rev-vdW-DF2, so their agreement shows little. RPBE has no dispersion, so it binds large fragments too weakly, to the slab and to each other. A star marks what is adsorbed. Energies are electronic, with no zero-point energy unless they say so. PET-MAD ran with D3 dispersion. The slab is Ir72, with its lowest 36 atoms held, in a cell of 1.09 nm² by 25 Å, with a dipole correction. Its k-mesh is 2×2 shifted for structures and 3×3 shifted for energies, which are extrapolated from a Gaussian smearing of 0.2 eV. Each energy had a search for lower electronic states. rev-vdW-DF2's also tested for a magnet, and the other methods have spin only where it found one. Each layer is the lowest that was found with every copy whole and touching the slab, and with no atom of the slab over about 1.8 Å from its site. It has to repeat with the cell, so an order that doesn't fit is missed. Copies may not come within bonding distance, of about 1.25 single bonds, except by metal, Si or B atoms, or as bare P. Nothing here tests a layer against breaking up, or against a compound of the film.", "known_errors": ["Against 9 binding energies of H, O and small molecules on Ru, Rh and Ir, derived from measurements, the mean absolute error was 0.33 eV (29% of the mean size) in rev-vdW-DF2, 0.49 (43%) in r²SCAN+rVV10, 0.33 (29%) in optB88-vdW and 0.29 (25%) in RPBE. In rev-vdW-DF2, all of them were too strong. RPBE's error is mostly that of NH₃ and two alkanes, which it binds too weakly or not at all. In rev-vdW-DF2, 7 differences between them of over 0.2 eV (0.61 on average) were 25% off, and 100% had the right sign. So rev-vdW-DF2 missed our pass mark (0.2 eV and 25%, with differences under 50% off and 85% right in sign). Trends between faces are barely tested. No measured case had a halogen, a precursor or a large ligand, or was on Mo or a compound.", "Against the 7 densest layers seen in vacuum on Ru and Rh, the mean absolute error was 0.10 of a layer (17% of the mean size) in rev-vdW-DF2, 0.14 (23%) in r²SCAN+rVV10, 0.10 (17%) in optB88-vdW and 0.08 (14%) in RPBE. Ours end where one more molecule binds by under 30 kT, partly at assumed temperatures, and Cl's and Br's were 56% and 31% too dense in rev-vdW-DF2, though slow sticking may limit the measured ones. Against 2 measured falls of binding with coverage on Ru, the mean absolute error was 0.18 eV (41% of the mean size) in rev-vdW-DF2, 0.15 (34%) in r²SCAN+rVV10, 0.18 (40%) in optB88-vdW and 0.07 (16%) in RPBE. So rev-vdW-DF2 met our pass mark (20% in the layers, and 0.2 eV and 50% in the falls). No measured case was of a large ligand, or on Mo or a compound.", "For 42 random fragments and faces, a search twice as long from another seed differed by 0.010 eV a copy on average over 216 counts (4% of their mean change with coverage), and 0.24 at worst, where no atom of the slab had moved by over 0.8 Å. Where one had, it was 0.037 eV a copy on average over 69 counts (11% of their mean change with coverage), and 0.23 at worst.", "In 54 random cases with no spin in the narrower cells, VASP's r²SCAN+rVV10 gave the changes in a copy's mean energy with coverage within 0.011 eV of this program's on average (2.4% of their mean size), and 0.05 eV at worst."], "search": "At each count the learned potential PET-MAD began 64 to 96 relaxations, of ordered and random arrangements and of changes to the lowest. Another learned potential also ranked the lowest, with short anneals. DFT relaxed up to 4 of each count, and a lower one may exist.", "reaction": "NO(g) → NO*", "how_to_read": "A further copy's energy is the mean for those added since the row before. Structures have z from the clean slab's highest atom. Only the last listed copy vibrates, with everything else still, and it needn't be a typical one.", "clean_face_in_rev-vdW-DF2": {"sides_Å": [[10.57, 0.0], [-2.11, 10.35]], "repeats_of_its_smallest_cell": 6, "work_function_eV": 5.53, "highest_atoms_Å": "Ir 5.99 0.87 -2.24; Ir 5.99 9.50 -2.24; Ir 3.88 2.59 -2.25; Ir 8.11 7.77 -2.24; Ir -0.35 6.05 -2.25; Ir 1.77 4.32 -2.24; Ir 0.00 8.63 -1.35; Ir 2.11 6.90 -1.35; Ir 0.00 0.00 -1.35; Ir 4.23 5.18 -1.35; Ir 6.34 3.45 -1.35; Ir 8.45 1.72 -1.35; Ir 2.45 9.48 -0.72; Ir 4.57 7.75 -0.72; Ir 2.45 0.85 -0.72; Ir 6.68 6.03 -0.72; Ir 8.79 4.30 -0.72; Ir 0.34 2.57 -0.72; Ir 4.87 1.65 0.00; Ir 6.98 -0.08 0.00; Ir 2.76 3.38 0.00; Ir 6.98 8.55 0.00; Ir -1.47 6.83 0.00; Ir 0.64 5.10 0.00"}, "layers": [{"copies": 1, "per_nm²": 0.9, "each_further_copy_eV": {"rev-vdW-DF2": -2.93, "r²SCAN+rVV10": -3.02, "optB88-vdW": -2.85, "RPBE": -2.52, "range": "0.50 eV, 18% of their mean size (0.17 eV without RPBE)", "signs": "agree"}, "in_rev-vdW-DF2": {"copies_by_their_bonds": {"N to 1 Ir": 1}, "bonds_to_the_slab_Å": {"N–Ir": "1.77"}, "mean_bader_charge_e": -0.27, "work_function_eV": 5.45, "largest_move_of_a_slab_atom_Å": 0.15, "the_last_copy's_wavenumbers_cm-1": "47 60 355 383 530 1799", "structure_Å": "N 3.00 3.67 1.88; O 3.16 3.87 3.02"}}, {"copies": 4, "per_nm²": 3.7, "each_further_copy_eV": {"rev-vdW-DF2": -2.87, "r²SCAN+rVV10": -2.92, "optB88-vdW": -2.79, "RPBE": -2.37, "range": "0.55 eV, 20% of their mean size (0.13 eV without RPBE)", "signs": "agree"}, "mean_of_all_copies_eV": {"rev-vdW-DF2": -2.88, "r²SCAN+rVV10": -2.95, "optB88-vdW": -2.8, "RPBE": -2.41}, "in_rev-vdW-DF2": {"copies_by_their_bonds": {"N to 2 Ir": 2, "N to 1 Ir": 2}, "bonds_to_the_slab_Å": {"N–Ir": "1.77 to 1.98"}, "to_the_nearest_other_copy_Å": "4.10 to 4.11", "mean_bader_charge_e": -0.33, "work_function_eV": 5.67, "largest_move_of_a_slab_atom_Å": 0.17, "the_last_copy_is_bonded": "N to 1 Ir", "the_last_copy's_wavenumbers_cm-1": "45 53 367 383 529 1806", "structure_Å": "N 6.17 1.08 1.50; O 6.35 1.30 2.66; N -0.18 6.26 1.50; O 0.01 6.48 2.66; N 7.23 8.86 1.89; O 7.40 9.07 3.02; N 3.01 3.68 1.89; O 3.18 3.89 3.02"}}, {"copies": 6, "per_nm²": 5.5, "each_further_copy_eV": {"rev-vdW-DF2": -2.26, "r²SCAN+rVV10": -2.34, "optB88-vdW": -2.2, "RPBE": -1.49, "range": "0.85 eV, 41% of their mean size (0.14 eV without RPBE)", "signs": "agree"}, "mean_of_all_copies_eV": {"rev-vdW-DF2": -2.68, "r²SCAN+rVV10": -2.74, "optB88-vdW": -2.6, "RPBE": -2.1}, "in_rev-vdW-DF2": {"copies_by_their_bonds": {"N to 2 Ir": 6}, "bonds_to_the_slab_Å": {"N–Ir": "1.97"}, "to_the_nearest_other_copy_Å": "2.81", "mean_bader_charge_e": -0.37, "work_function_eV": 5.95, "largest_move_of_a_slab_atom_Å": 0.21, "the_last_copy's_wavenumbers_cm-1": "58 236 386 425 607 1596", "structure_Å": "N 0.06 6.54 1.42; O 0.38 6.93 2.50; N 5.98 0.85 1.62; O 6.02 0.90 2.81; N 8.09 7.76 1.62; O 8.13 7.81 2.81; N 6.40 9.99 1.42; O 6.72 10.38 2.50; N 1.75 4.30 1.62; O 1.79 4.35 2.81; N 4.28 3.09 1.42; O 4.60 3.48 2.50"}}, {"copies": 8, "per_nm²": 7.3, "each_further_copy_eV": {"rev-vdW-DF2": -1.97, "r²SCAN+rVV10": -1.97, "optB88-vdW": -1.92, "RPBE": -1.47, "range": "0.50 eV, 27% of their mean size (0.05 eV without RPBE)", "signs": "agree"}, "mean_of_all_copies_eV": {"rev-vdW-DF2": -2.5, "r²SCAN+rVV10": -2.55, "optB88-vdW": -2.43, "RPBE": -1.94}, "in_rev-vdW-DF2": {"copies_by_their_bonds": {"N to 1 Ir": 6, "N to 3 Ir": 2}, "bonds_to_the_slab_Å": {"N–Ir": "1.77 to 2.12"}, "to_the_nearest_other_copy_Å": "2.87 to 3.28", "mean_bader_charge_e": -0.33, "work_function_eV": 5.47, "largest_move_of_a_slab_atom_Å": 0.27, "the_last_copy_is_bonded": "N to 3 Ir", "the_last_copy's_wavenumbers_cm-1": "159 161 329 398 429 1427", "structure_Å": "N 5.38 10.90 1.79; O 5.74 11.34 2.81; N 6.91 8.47 1.94; O 6.87 8.41 3.10; N 9.64 7.54 1.79; O 10.01 8.03 2.78; N 3.35 4.05 1.79; O 3.76 4.51 2.78; N 4.80 1.56 1.94; O 4.75 1.51 3.10; N 0.71 5.19 1.93; O 0.73 5.20 3.10; N 0.72 0.89 0.44; O 0.52 0.65 1.62; N 7.07 4.33 0.44; O 6.87 4.09 1.62"}}, {"copies": 10, "per_nm²": 9.1, "each_further_copy_eV": {"rev-vdW-DF2": -2.08, "r²SCAN+rVV10": -2.14, "optB88-vdW": -2.07, "RPBE": -1.27, "range": "0.87 eV, 46% of their mean size (0.07 eV without RPBE)", "signs": "agree"}, "mean_of_all_copies_eV": {"rev-vdW-DF2": -2.41, "r²SCAN+rVV10": -2.47, "optB88-vdW": -2.36, "RPBE": -1.81}, "in_rev-vdW-DF2": {"copies_by_their_bonds": {"N to 2 Ir": 6, "N to 1 Ir": 4}, "bonds_to_the_slab_Å": {"N–Ir": "1.78 to 1.96"}, "to_the_nearest_other_copy_Å": "2.76 to 3.01", "mean_bader_charge_e": -0.33, "work_function_eV": 5.72, "largest_move_of_a_slab_atom_Å": 0.32, "the_last_copy_is_bonded": "N to 2 Ir", "the_last_copy's_wavenumbers_cm-1": "72 250 400 434 635 1575", "structure_Å": "N 0.22 6.74 1.36; O 0.65 7.27 2.34; N 6.19 9.77 1.59; O 6.31 9.94 2.77; N 2.22 0.34 1.20; O 2.05 0.09 2.32; N 6.45 5.52 1.20; O 6.28 5.27 2.32; N -0.11 2.25 1.20; O -0.31 2.03 2.32; N 4.12 7.43 1.20; O 3.91 7.21 2.32; N 6.56 1.56 1.36; O 6.99 2.09 2.34; N 1.97 4.59 1.59; O 2.08 4.76 2.77; N 4.11 2.84 1.59; O 4.24 2.98 2.77; N 8.33 8.02 1.59; O 8.47 8.16 2.77"}}, {"copies": 12, "per_nm²": 11.0, "each_further_copy_eV": {"rev-vdW-DF2": -1.73, "r²SCAN+rVV10": -1.77, "optB88-vdW": -1.7, "RPBE": -0.9, "range": "0.87 eV, 57% of their mean size (0.07 eV without RPBE)", "signs": "agree"}, "mean_of_all_copies_eV": {"rev-vdW-DF2": -2.3, "r²SCAN+rVV10": -2.35, "optB88-vdW": -2.25, "RPBE": -1.66}, "in_rev-vdW-DF2": {"copies_by_their_bonds": {"N to 2 Ir": 6, "N to 1 Ir": 6}, "bonds_to_the_slab_Å": {"N–Ir": "1.78 to 1.96"}, "to_the_nearest_other_copy_Å": "2.73 to 2.74", "mean_bader_charge_e": -0.33, "work_function_eV": 5.75, "largest_move_of_a_slab_atom_Å": 0.36, "the_last_copy_is_bonded": "N to 2 Ir", "the_last_copy's_wavenumbers_cm-1": "80 267 421 434 652 1579", "structure_Å": "N -0.10 6.34 1.60; O -0.01 6.46 2.78; N 6.23 9.78 1.60; O 6.31 9.89 2.79; N 2.19 0.52 1.20; O 2.07 0.38 2.35; N 6.33 5.60 1.17; O 6.11 5.32 2.29; N -0.01 2.15 1.17; O -0.23 1.88 2.29; N 2.11 9.06 1.18; O 1.90 8.80 2.30; N 8.54 3.99 1.20; O 8.44 3.86 2.36; N 4.31 7.43 1.20; O 4.20 7.29 2.35; N 6.39 1.36 1.53; O 6.63 1.65 2.66; N 2.16 4.80 1.53; O 2.39 5.07 2.67; N 4.11 2.88 1.60; O 4.19 2.98 2.79; N 8.49 8.25 1.53; O 8.72 8.52 2.68"}}, {"copies": 14, "per_nm²": 12.8, "each_further_copy_eV": {"rev-vdW-DF2": -0.17, "r²SCAN+rVV10": -0.21, "optB88-vdW": -0.09, "RPBE": 0.95, "range": "1.16 eV, 327% of their mean size (0.12 eV without RPBE)", "signs": "differ, but only by RPBE's"}, "mean_of_all_copies_eV": {"rev-vdW-DF2": -2.0, "r²SCAN+rVV10": -2.05, "optB88-vdW": -1.94, "RPBE": -1.29}, "in_rev-vdW-DF2": {"copies_by_their_bonds": {"N to 1 Ir": 9, "N to 2 Ir": 4, "N to 3 Ir": 1}, "bonds_to_the_slab_Å": {"N–Ir": "1.77 to 2.17"}, "to_the_nearest_other_copy_Å": "2.38 to 2.89", "mean_bader_charge_e": -0.32, "work_function_eV": 5.36, "largest_move_of_a_slab_atom_Å": 0.35, "the_last_copy_is_bonded": "N to 1 Ir", "the_last_copy's_wavenumbers_cm-1": "155 193 337 353 467 1722", "structure_Å": "N 4.57 1.61 2.13; O 4.71 2.04 3.21; N 7.17 0.29 1.90; O 7.27 0.43 3.05; N 3.36 4.19 1.77; O 3.71 4.70 2.76; N 9.04 6.58 2.14; O 9.49 6.80 3.19; N 2.26 9.29 1.28; O 2.39 9.49 2.42; N 0.42 4.47 2.03; O 0.45 4.02 3.11; N 4.43 7.54 1.29; O 4.59 7.68 2.44; N 1.28 1.39 0.83; O 1.09 1.20 2.00; N 1.79 6.52 0.53; O 2.09 6.94 1.63; N 7.48 9.06 1.85; O 7.70 9.33 2.97; N -0.36 8.38 0.54; O -0.14 8.96 1.57; N 6.19 3.08 0.57; O 6.70 3.43 1.60; N 9.14 2.60 0.45; O 9.01 2.32 1.62; N 6.45 5.79 1.25; O 6.56 5.96 2.40"}}, {"copies": 15, "per_nm²": 13.7, "each_further_copy_eV": {"rev-vdW-DF2": -0.45, "r²SCAN+rVV10": -0.36, "optB88-vdW": -0.29, "RPBE": 0.88, "range": "1.33 eV, 269% of their mean size (0.16 eV without RPBE)", "signs": "differ, but only by RPBE's"}, "mean_of_all_copies_eV": {"rev-vdW-DF2": -1.89, "r²SCAN+rVV10": -1.93, "optB88-vdW": -1.83, "RPBE": -1.14}, "in_rev-vdW-DF2": {"copies_by_their_bonds": {"N to 3 Ir": 6, "N to 1 Ir": 6, "N to 2 Ir": 3}, "bonds_to_the_slab_Å": {"N–Ir": "1.80 to 2.21"}, "to_the_nearest_other_copy_Å": "2.36 to 2.77", "mean_bader_charge_e": -0.36, "work_function_eV": 5.62, "largest_move_of_a_slab_atom_Å": 0.33, "the_last_copy_is_bonded": "N to 3 Ir", "the_last_copy's_wavenumbers_cm-1": "187 214 367 477 521 1423", "structure_Å": "N 5.88 7.21 0.93; O 5.73 7.04 2.12; N 4.55 9.89 2.08; O 4.64 9.99 3.23; N 8.78 6.44 2.08; O 8.86 6.54 3.23; N -0.28 8.27 0.67; O 0.06 8.66 1.74; N 8.18 1.37 0.67; O 8.52 1.76 1.74; N -0.46 3.76 0.93; O -0.61 3.59 2.12; N 3.77 0.31 0.93; O 3.62 0.14 2.12; N 2.87 7.82 0.46; O 2.73 7.65 1.66; N 7.09 4.37 0.46; O 6.96 4.20 1.66; N 2.44 2.98 2.08; O 2.52 3.09 3.23; N 5.41 2.31 1.89; O 5.42 2.31 3.06; N 1.18 5.76 1.89; O 1.19 5.76 3.06; N 3.95 4.82 0.67; O 4.28 5.21 1.74; N 7.53 9.21 1.89; O 7.53 9.21 3.06; N 0.75 0.92 0.46; O 0.62 0.74 1.66"}}, {"copies": 16, "per_nm²": 14.6, "each_further_copy_eV": {"rev-vdW-DF2": -0.08, "r²SCAN+rVV10": -0.17, "optB88-vdW": -0.08, "RPBE": 1.14, "range": "1.31 eV, 356% of their mean size (0.09 eV without RPBE)", "signs": "differ, but only by RPBE's"}, "mean_of_all_copies_eV": {"rev-vdW-DF2": -1.78, "r²SCAN+rVV10": -1.82, "optB88-vdW": -1.72, "RPBE": -1.0}, "in_rev-vdW-DF2": {"copies_by_their_bonds": {"N to 1 Ir": 11, "N to 2 Ir": 4, "N to 3 Ir": 1}, "bonds_to_the_slab_Å": {"N–Ir": "1.78 to 2.21"}, "to_the_nearest_other_copy_Å": "2.27 to 2.69", "mean_bader_charge_e": -0.3, "work_function_eV": 5.38, "largest_move_of_a_slab_atom_Å": 0.3, "the_last_copy_is_bonded": "N to 1 Ir", "the_last_copy's_wavenumbers_cm-1": "144 161 336 383 432 1715", "structure_Å": "N 7.27 0.35 1.87; O 7.43 0.62 3.00; N 4.44 7.60 1.30; O 4.66 7.87 2.42; N 6.48 5.82 1.27; O 6.69 6.07 2.39; N -0.26 8.27 0.52; O 0.08 8.72 1.59; N 1.95 0.59 1.20; O 1.83 0.89 2.32; N 2.29 9.24 1.27; O 2.50 9.50 2.39; N 8.64 3.75 1.20; O 8.96 3.69 2.32; N 3.90 4.83 0.51; O 4.25 5.26 1.58; N 4.71 1.52 2.14; O 4.96 1.94 3.20; N 0.49 4.87 2.12; O 0.82 5.22 3.18; N 1.83 6.51 0.51; O 2.18 6.94 1.58; N 6.04 3.13 0.52; O 6.41 3.55 1.59; N 2.56 3.18 2.12; O 2.84 3.57 3.18; N 7.35 8.92 1.87; O 7.58 9.12 3.00; N 9.89 1.32 0.22; O 9.78 1.20 1.43; N -1.57 6.65 2.14; O -1.21 6.97 3.20"}}, {"copies": 18, "per_nm²": 16.4, "each_further_copy_eV": {"rev-vdW-DF2": -0.13, "r²SCAN+rVV10": -0.12, "optB88-vdW": -0.05, "RPBE": 1.25, "range": "1.38 eV, 356% of their mean size (0.08 eV without RPBE)", "signs": "differ, but only by RPBE's"}, "mean_of_all_copies_eV": {"rev-vdW-DF2": -1.6, "r²SCAN+rVV10": -1.64, "optB88-vdW": -1.53, "RPBE": -0.75}, "in_rev-vdW-DF2": {"copies_by_their_bonds": {"N to 1 Ir": 12, "N to 2 Ir": 6}, "bonds_to_the_slab_Å": {"N–Ir": "1.87 to 1.96"}, "to_the_nearest_other_copy_Å": "2.23 to 2.43", "mean_bader_charge_e": -0.29, "work_function_eV": 5.39, "largest_move_of_a_slab_atom_Å": 0.27, "the_last_copy_is_bonded": "N to 2 Ir", "the_last_copy's_wavenumbers_cm-1": "219 359 430 456 716 1468", "structure_Å": "N 8.59 4.05 1.26; O 8.82 4.33 2.37; N 6.08 3.13 0.49; O 6.44 3.57 1.56; N 8.20 10.04 0.49; O 8.55 10.47 1.56; N 6.91 8.46 2.13; O 7.26 8.89 3.16; N 4.79 1.55 2.13; O 5.14 1.98 3.16; N 2.25 0.60 1.26; O 2.48 0.88 2.37; N 6.48 5.78 1.26; O 6.70 6.05 2.37; N 4.37 7.51 1.26; O 4.59 7.78 2.37; N 2.25 9.23 1.26; O 2.48 9.50 2.37; N 0.56 5.01 2.13; O 0.92 5.43 3.16; N 3.97 4.86 0.49; O 4.32 5.30 1.56; N -0.26 8.31 0.49; O 0.10 8.75 1.56; N 9.02 6.73 2.13; O 9.37 7.16 3.16; N 2.68 3.28 2.13; O 3.03 3.71 3.16; N 1.86 6.59 0.49; O 2.21 7.02 1.56; N 6.91 -0.17 2.13; O 7.26 0.26 3.16; N 0.14 2.33 1.26; O 0.36 2.60 2.37; N 8.20 1.41 0.49; O 8.55 1.84 1.56"}}], "denser_layers": "With 19 copies PET-MAD's relaxations left no such layer: two copies came within bonding distance (17 starts); a copy rose out of contact with the slab (15 starts). DFT didn't try that count. So the last row is where the search ended, and a real layer may saturate before or after it.", "whether_the_methods_agree_on_further_copies": {"margin_eV": 0.05, "on_each_member's_sign": {"agree": 6, "disagree": 4}, "on_each_pair's_order": {"agree": 40, "disagree": 1, "too_close_to_tell": 4}}, "run_times": ["a search for a fragment's layers with the learned potential PET-MAD (120 atoms): 5,188 s on 16 vCPUs (AMD EPYC).", "anneals by molecular dynamics, and relaxations with a learned potential, and not DFT, 10 runs (74 to 108 atoms): 48 to 115 s each on one shared H100.", "relaxations with a learned potential, and not DFT, 10 runs (74 to 108 atoms): 1 to 3 s each on one shared H100.", "rev-vdW-DF2 relaxation of a slab in our DFT code, 40 runs (72 to 108 atoms): 37 to 292 s each on 16 vCPUs (AMD EPYC).", "rev-vdW-DF2 single point on a slab in our DFT code, with a search for lower electronic states, 12 runs (72 to 108 atoms): 23 to 746 s each on 16 vCPUs (AMD EPYC).", "r²SCAN+rVV10 single point on a slab in our DFT code, with a search for lower electronic states, 11 runs (72 to 108 atoms): 120 to 259 s each on 16 vCPUs (AMD EPYC).", "optB88-vdW single point on a slab in our DFT code, with a search for lower electronic states, 11 runs (72 to 108 atoms): 48 to 86 s each on 16 vCPUs (AMD EPYC).", "RPBE single point on a slab in our DFT code, with a search for lower electronic states, 11 runs (72 to 108 atoms): 37 to 79 s each on 16 vCPUs (AMD EPYC, Intel Xeon).", "rev-vdW-DF2 force constants of an adsorbate by finite differences in our DFT code, 10 runs (74 to 108 atoms): 208 to 526 s each on 16 vCPUs (AMD EPYC)."]}